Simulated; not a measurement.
{"formula": "SmCoSb2", "space_group": "P4/nmm", "property": "electric field gradients and quadrupole couplings", "method": {"name": "r²SCAN", "program": "our DFT code", "known_error": "In our tests on 74 crystals, none a known magnet or with a U, 83 quadrupole couplings lay typically 10% from the measured ones, but small ones can be far off, and in four salts with nearly degenerate d orbitals Fe's Mössbauer splittings were mostly 1.6 to 3 times too large."}, "notes": ["The gradients are for atoms at rest. Vzz is the tensor's principal value of largest size. A coupling is the size of eQVzz/h, for the isotope's tabulated quadrupole moment Q (Stone, IAEA, INDC(NDS)-0833, 2021). A site's number counts its element's sites in the structure's order.", "Spin–orbit coupling is left out, which can move the gradients at and beside Sb. In our tests it moved some heavy elements' by next to nothing, and Bi's in Bi₂Se₃ by over half.", "In our tests on five metals of lanthanides with 4f in the core, each relaxed in both codes, our DFT code's and VASP's gradients at atoms other than the lanthanide and Pt differed by up to a quarter, and small ones and their asymmetries by more.", "Any hyperfine field from the 4f moments of Sm is left out.", "The remaining notes are on the crystal's structure and ground state.", "Sm is calculated as trivalent, with its 4f electrons held in the core, so their moment and levels are left out. Its PAW file is pslibrary's, regenerated with an added f projector that was set by agreement with VASP.", "r²SCAN puts the magnetic metals Cr, Fe and Co too low in energy beside many of their compounds, so one that has been made can seem unstable, most of all where that element is among its competing phases.", "The ground state's values with spin–orbit coupling are our DFT code's without it, plus the changes that VASP finds in r²SCAN, since our DFT code can't add it with our PAW files that hold 4f electrons in the core.", "r²SCAN can give a metal moments that are too large, or that the real one lacks, and can choose the wrong order."], "caution": "Some of these results are doubtful; see the notes after them.", "values": {"sites": {"Sm": {"Vzz_1e21_V_per_m2": null}, "Co": {"Vzz_1e21_V_per_m2": -2.15, "asymmetry": 0.95, "isotope": "59Co", "quadrupole_coupling_size_MHz": 21.8, "highest_NQR_line_MHz": 4.22}, "Sb1": {"Vzz_1e21_V_per_m2": -34.4, "asymmetry": 0.01, "Vzz_axis": "along c", "isotope": "121Sb", "quadrupole_coupling_size_MHz": 451, "highest_NQR_line_MHz": 135}, "Sb2": {"Vzz_1e21_V_per_m2": 4.21, "asymmetry": 0.76, "Vzz_axis": "along c", "isotope": "121Sb", "quadrupole_coupling_size_MHz": 55.3, "highest_NQR_line_MHz": 15.2}}}, "structure": {"origin_choice": 2, "cell": {"a": 4.362, "c": 9.681}, "sites": [["Sm", "2c", 0.25, 0.25, 0.2388], ["Co", "2a", 0.75, 0.25, 0], ["Sb", "2b", 0.75, 0.25, 0.5], ["Sb", "2c", 0.25, 0.25, 0.8643]], "relaxed_in": "r²SCAN", "starting_structure": "a calculated one from the Materials Project"}, "ground_state": {"method": "r²SCAN", "program": "our DFT code", "energy_above_hull_meV_per_atom": 88, "magnetic_order_without_4f_moments": "antiferromagnetic"}, "notes_on_the_results": {"notes": ["In 10²¹ V/m², Vzz comes out as −3.52 (asymmetry 0.20) at Sm. That isn't given as a value, since the 4f electrons are frozen as a round shell, which leaves out their own gradient.", "At Sb2, a coarser mesh of k-points changes the gradient by 6%.", "By Löwdin's projections, Sb1's p orbital along the axis of Vzz holds 1.38 electrons, and the two across it 1.02 each on average; Sb2's p orbital along the axis of Vzz holds 1.24 electrons, and the two across it 1.26 each on average. These counts move charge from anions to cations, so they compare only between sites with like neighbours, and to about 0.03 electron. In our tests such counts followed large changes of a gradient, but not always those of about 10%.", "At Co, a coarser mesh of k-points may change the gradient by up to a quarter, or by 0.04 × 10²¹ V/m² where it is small.", "The gradients are those of the magnetic state, whose order, uneven filling of the orbitals or slight distortion can give a site a gradient or an asymmetry that the structure's symmetry forbids. Where it makes a site's atoms differ, the largest is given. Vzz runs from −3.52 to −3.11 at Sm. An NQR line leaves out the hyperfine field of that order, which would split it.", "Where the asymmetry is near 1, Vzz's sign and axis say little.", "The remaining notes are on the crystal's structure and ground state.", "In its magnetic order, a distortion strains the crystal by up to 0.2% and shifts atoms by up to 0.04 Å, which is averaged out in the structure that is given."]}, "run_times": {"this_property": ["Our DFT code, r²SCAN single point with electric field gradients, 2 runs (32 atoms, spin-polarised): 95 s (90 k-points) and 2.1 min (144 k-points) on 16 vCPUs (AMD EPYC).", "Our DFT code, r²SCAN single point (32 atoms, 128 k-points, spin-polarised): 3.0 min on 16 vCPUs (AMD EPYC).", "Together these used 1.8 vCPU-hours."]}}